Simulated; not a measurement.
{"formula": "CaLaCuSi3", "space_group": "Fmmm", "property": "orbital make-up of the electronic states", "method": {"name": "r²SCAN, with Löwdin's projections of the states", "program": "our DFT code", "known_error": "In our tests on 61 crystals, our DFT code and VASP agreed within 0.05 eV on a centre and 1 point on a share nine times in ten, but another choice of orbitals often changes a share by 10 to 60% of itself, and typically moves a centre by 0.1 eV, or by 0.3 for an early metal's d and 0.7 for a metal's p."}, "notes": ["Our DFT code projects the states on free atoms' orbitals, made orthogonal by Löwdin's method, and our own script averages over energy, so counts and shares are approximate.", "A shell's centre is the mean energy of the middle 80% of its filled states, over all its element's atoms, and its marks are the means around their 10% and 90% points. Its count includes its share of the bonds, so a formally empty shell has one too.", "Energies are from the Fermi level, and states are counted down to −12 eV, or −17 for La 5d and Si 3p. A shell may have gaps between its marks, so its centre is a mean and needn't be a level. Weight in a distant band can pull a mark far out, and the centre too.", "Densities of states are of both spins, and are converged to about 5%, except beside narrow peaks and in dips. Those at the Fermi level are averaged over about 0.1 eV, so beside a steep edge they take in its tail.", "The rest of the states lies in shells that aren't named, such as most elements' outer s, or in no orbital, as between the atoms. Most metals' empty p shells aren't projected on, so their neighbours' counts and shares take in part of that weight.", "The empty d shell of Ca is projected on for the shares, and not for the counts.", "The d shells of Ca and La are wide enough to take in part of the neighbours' states, so their weight in the filled states and at the Fermi level can be too high.", "The f shell of La is empty in the free atom, so its count is mixed in from other states, and its weight in the filled states and at the Fermi level depends much on the projection."], "values": {"filled_shells": {"La 5d": {"electrons_per_atom": 2.3, "centre_eV": -2.55, "lower_mark_eV": -8.0, "upper_mark_eV": -0.3}, "La 4f": {"electrons_per_atom": 0.2, "centre_eV": -2.07, "lower_mark_eV": -5.8, "upper_mark_eV": -0.3}, "Cu 3d": {"electrons_per_atom": 9.7, "centre_eV": -3.77, "lower_mark_eV": -4.5, "upper_mark_eV": -2.8}, "Si 3p": {"electrons_per_atom": 3.2, "centre_eV": -3.19, "lower_mark_eV": -6.9, "upper_mark_eV": -1.1}}, "states_at_the_fermi_level_per_eV_per_atom": 0.4, "mean_states_per_eV_per_atom_in_ranges_from_the_fermi_level": {"−1.5 to 0 eV": 0.35, "−0.3 to 0 eV": 0.34, "0 to 0.3 eV": 0.37, "0 to 1.5 eV": 0.42}, "shares_at_the_fermi_level_percent": {"La 5d": 38, "Si 3p": 22, "Ca 3d": 21, "La 4f": 3, "Cu 3d": 3, "the rest": 13}, "states_at_the_fermi_level_per_eV_per_atom_of_its_element": {"Ca 3d": 0.49, "La 5d": 0.89, "La 4f": 0.073, "Cu 3d": 0.07, "Si 3p": 0.17}}, "structure": {"cell": {"a": 8.114, "b": 8.81, "c": 13.989}, "sites": [["Ca", "8f", 0.25, 0.25, 0.25], ["La", "8h", 0, 0.2439, 0], ["Cu", "8i", 0, 0, 0.3325], ["Si", "8i", 0, 0, 0.1692], ["Si", "16n", 0.2455, 0, 0.4151]], "relaxed_in": "r²SCAN", "starting_structure": "a calculated one from the Open Quantum Materials Database"}, "ground_state": {"method": "r²SCAN", "program": "our DFT code", "energy_above_hull_meV_per_atom": 1, "magnetic_order": "none"}, "notes_on_the_results": {"notes": ["Within 1.5 eV of the Fermi level the density of states, per eV and atom and averaged over about 0.1 eV, is highest (0.75) at +1.40 eV. Within 1.5 eV of the Fermi level it is lowest (0.19) at −0.55 eV."]}, "run_times": {"this_property": ["Our DFT code, r²SCAN single point with density of states, 2 runs (12 atoms, 7×7×7 k-mesh, 12×12×12 k-mesh for the density of states): 34 to 39 s each on 16 vCPUs (AMD EPYC).", "Of these, the runs added for the analysis of the shells (methods run: r²SCAN) used 9.1 vCPU-minutes.", "Of these, the runs added for the analysis of the Fermi level (methods run: r²SCAN) used 10 vCPU-minutes.", "A calculation may also rest on runs that weren't added for it."]}}